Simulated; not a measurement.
{"formula": "NiRu2Al3", "space_group": "P4/mmm", "property": "electric field gradients and quadrupole couplings", "method": {"name": "r²SCAN", "program": "our DFT code", "known_error": "In our tests on 74 crystals, 83 quadrupole couplings of various elements lay typically 10% from the measured ones, and within 25% four times in five, though small ones can be far off."}, "notes": ["The gradients are for atoms at rest. Vzz is the tensor's principal value of largest size. A coupling is the size of eQVzz/h, for the isotope's tabulated quadrupole moment Q (Stone, IAEA, INDC(NDS)-0833, 2021). A site's number counts its element's sites in the structure's order.", "The gradient at Ni is less sure than the known error says. In our repeats of gradients over 0.3 × 10²¹ V/m² that passed our other checks, our DFT code's and VASP's sizes differed by over a quarter at 17 of 48 sites of Ni and 12 of 44 of Ir, against 4% of all others."], "caution": "Some of these results are doubtful; see the notes after them.", "structure": {"cell": {"a": 2.976, "c": 8.683}, "sites": [["Ni", "1a", 0, 0, 0], ["Ru", "2g", 0, 0, 0.3258], ["Al", "1d", 0.5, 0.5, 0.5], ["Al", "2h", 0.5, 0.5, 0.1643]], "relaxed_in": "r²SCAN", "starting_structure": "a calculated one from the Open Quantum Materials Database"}, "values": {"sites": {"Ni": {"Vzz_1e21_V_per_m2": -3.74, "asymmetry": 0.0, "isotope": "61Ni", "quadrupole_coupling_size_MHz": 14.6, "highest_NQR_line_MHz": 7.32}, "Ru": {"Vzz_1e21_V_per_m2": 1.01, "asymmetry": 0.0, "isotope": "101Ru", "quadrupole_coupling_size_MHz": 11.2, "highest_NQR_line_MHz": 3.37}, "Al1": {"Vzz_1e21_V_per_m2": -0.03}, "Al2": {"Vzz_1e21_V_per_m2": 0.36, "asymmetry": 0.0, "Vzz_axis": "along c", "isotope": "27Al", "quadrupole_coupling_size_MHz": 1.28, "highest_NQR_line_MHz": 0.384}}}, "ground_state": {"method": "r²SCAN", "program": "our DFT code", "energy_above_hull_meV_per_atom": 51, "magnetic_order": "none"}, "notes_on_the_results": {"notes": ["At Al1, a coarser mesh of k-points changes the gradient by 49%.", "By Löwdin's projections, Al1's p orbital along the axis of Vzz holds 0.70 electrons, and the two across it 0.71 each on average; Al2's p orbital along the axis of Vzz holds 0.75 electrons, and the two across it 0.76 each on average. These counts move charge from anions to cations, so they compare only between sites with like neighbours, and to about 0.03 electron. In our tests an imbalance of under 0.2 electron followed the gradient poorly.", "At Ni and Ru, a coarser mesh of k-points may change the gradient by up to a quarter, or by 0.04 × 10²¹ V/m² where it is small.", "At Al1 the asymmetry comes out as 0.00, with Vzz along c, and 27Al's coupling and highest NQR line as 0.12 and 0.036 MHz. Only Vzz is given as a value, and it shows only that the gradient is near zero, since in a metal so small a one may be mostly the k-mesh's noise.", "The remaining notes are on the crystal's structure and ground state.", "The crystal lies 51 meV per atom above another structure of this formula, one from Alexandria in space group Cmmm."]}, "run_times": {"this_property": ["Our DFT code, r²SCAN single point with electric field gradients (6 atoms, 5,120 k-points): 6 s on 16 vCPUs (AMD EPYC).", "Our DFT code, r²SCAN single point with electric field gradients (6 atoms, 2,250 k-points): 18 s on 4 vCPUs (Intel Xeon).", "Our DFT code, r²SCAN single point (6 atoms, 1,152 k-points): 15 s on 4 vCPUs (Intel Xeon).", "Together these used 3.8 vCPU-minutes."]}}